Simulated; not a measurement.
{"subject": "Diffusion of one W adatom on Mo(110) with Au in a quarter of its top layer", "series": ["Adatoms on Mo(110) with Au in a quarter of its top layer, in which the adatom changes", "W adatoms on Mo(110), with a solute in a quarter of its top layer, in which the solute changes"], "substrate": "The cell has Au₄Mo₆₀ and one adatom, in 10.89 × 10.89 Å at 109°, and is 22.2 Å high. It was cut from the bcc crystal (a = 3.143 Å in r²SCAN+rVV10), with close-packed rows along x, and its lowest 32 atoms are held. The added element's arrangement is a chosen model, p(2×2), and wasn't compared with others, such as mixed, clustered or misfitted ones. The clean slab was relaxed in each semilocal method, also from one random shake, which found nothing lower by over 0.02 eV. No other reconstruction was tried, whatever the real face does.", "method": {"r²SCAN+rVV10": "Plane-wave PAW in the DFT code, with a cutoff of 450 eV (the middle of a smooth one), 3 × 3 k-points centred on Γ, Gaussian smearing of 0.15 eV extrapolated to zero, and a dipole correction. Sites and saddles were run without spin, unless a test of each found a lower magnetic state. Each site and saddle is converged to 0.03 eV/Å on DFT's own forces, and each saddle's DFT curvature along its path is negative or nearly zero, unless a doubt says otherwise. Forces had an SCF tolerance of 1e-6 eV an atom, which is looser than the default. Each energy had the default, and the program's search for lower electronic states.", "PBEsol": "Converged in the same way at its own lattice constant (-0.4%), with a cutoff of 420 eV. Its points began at r²SCAN+rVV10's, and it had no search of its own for other sites or paths.", "RPBE": "Converged in the same way at its own lattice constant (+1.0%), with a cutoff of 420 eV. Its points began at r²SCAN+rVV10's, and it had no search of its own for other sites or paths.", "search": "The learned potential PET-MAD-S v1.6.0 and then PET-OMAD-S v1.0.0, corrected to this case's 36 r²SCAN+rVV10 points, proposed the structures. From 14 unlike places it found 2 sites and traced 4 paths between sites, and 5 exchanges with one surface atom, of which DFT followed the lowest if it came within about 0.6 eV of the hops. Every energy here is DFT's, but which sites a saddle joins, and the stability of each point in other directions, rest on that corrected potential.", "left_out": "The energies have no zero-point or thermal part, and no spin–orbit coupling. The cell is neutral, and the surface has no defects but those named."}, "known_errors": ["No measurement on a strained, capped, alloyed or partly covered metal was compared. Against 87 measured barriers on flat faces, mostly of metals, r²SCAN+rVV10's median error is 26% (0.08 eV), more often too high than too low, which misses our mark of 20%. Between cases that share an adatom or a substrate and differ by over 0.1 eV, it has the right order in 169 of 186 pairs, with a mean error of 47% of the mean difference. The measurements have errors too, and those of different laboratories sometimes differ severalfold. On the 67 that all three have, the median errors are 25% in r²SCAN+rVV10, 26% in PBEsol and 19% in RPBE.", "Against 26 measured adsorption energies of metal atoms, nearly all on metals, r²SCAN+rVV10's median error is 26% (0.53 eV; always guessing the measured median gives 15%), and it binds too strongly in 21. That misses our mark of 10%.", "A harder search from other starts, begun on another potential, was made for 24 random cases of this sort. It changed none of 31 barriers by over 0.03 eV, and 2 more had a value in only one of the searches. Rearranged structures are only met by chance, and it met one over 0.1 eV below the usual search's lowest in 1 of those cases. In one its lowest site was 1.6 eV (20%) higher.", "In 15 random cases on flat metals, two more layers with a finer k-mesh and more vacuum changed barriers by a mean of 0.01 eV (2% of their mean size) and at most 0.03 eV, and adsorption energies by a mean of 0.04 eV (1% or less of their mean size) and at most 0.14 eV. In 1 case the larger cell gave no barrier. In one more the two cells' lowest sites were unlike structures, 2.8 eV apart.", "In 11 random cases on flat metals, a wider cell changed barriers by a mean of 0.01 eV (3% of their mean size) and at most 0.07 eV, and adsorption energies by a mean of 0.04 eV (1% of their mean size) and at most 0.11 eV. In one more the two cells' lowest sites were unlike structures, 1.1 eV apart."], "meanings": "An adsorption energy is from the clean slab and the free atom, and is negative where the atom binds. A barrier for hopping is the highest saddle on the lowest route that was found from the adatom's lowest site to a copy of it, less that site's energy. A structure counts as rearranged, and not as a site, if an atom of the slab has left its place, or if the adatom lies over 2 Å below where it would touch the slab from above (by covalent radii). In an exchange the adatom takes a surface atom's place, and that atom becomes the adatom. Its barrier also counts from the lowest site.", "doubts": ["Some of these results are doubtful; see the notes after them."], "energies_eV": {"barrier for hopping, in the easiest direction": {"r²SCAN+rVV10": 1.493, "PBEsol": 1.506, "RPBE": 1.31}, "barrier for exchange with a surface atom": {"r²SCAN+rVV10": 0.92, "PBEsol": 0.924, "RPBE": 0.817}, "adsorption energy": {"r²SCAN+rVV10": -6.476, "PBEsol": -7.366, "RPBE": -6.05}, "energy after an exchange, from the adatom's lowest site": {"r²SCAN+rVV10": -2.085}, "adsorption energy in the rearranged structure": {"r²SCAN+rVV10": -8.579}}, "agreement_between_methods": ["The barrier for hopping spans 0.196 eV among these 3 methods, or 14% of their mean size.", "The adsorption energy spans 1.316 eV among these 3 methods, or 20% of their mean size.", "Of the easiest hop and exchange, exchange is lower in r²SCAN+rVV10, PBEsol and RPBE.", "They agree on the sign of each energy that more than one of them gives."], "rates_per_second": {"about": "At 25, 100, 250 and 400 °C, for crossing one copy of that saddle from the site that its barrier counts from, by transition-state theory with no tunnelling or recrossing. Every method takes r²SCAN+rVV10's prefactors, which treat the adatom alone, on a held slab, as a quantum harmonic oscillator. The prefactors haven't been checked against measurements, and an error of 0.1 eV in a barrier changes a rate 49-fold at 25 °C and 5.6-fold at 400 °C.", "hopping, in the easiest direction": {"prefactor": "2.4e12, 2.4e12, 2.4e12, 2.4e12 (from vibrations of 2.5, 3.1 and 5.5 THz at the site, and 3.6 and 4.9 THz across the saddle)", "r²SCAN+rVV10": "1.4e-13, 1.6e-8, 9.8e-3, 1.6e1", "PBEsol": "8.3e-14, 1.1e-8, 7.3e-3, 1.2e1", "RPBE": "1.7e-10, 4.8e-6, 5.7e-1, 3.7e2", "fastest_over_slowest": "2.1e3, 4.4e2, 77, 29"}, "exchange with a surface atom": {"prefactor": "2.4e12, 2.4e12, 2.4e12, 2.4e12 (assumed to be that for hopping in the easiest direction, so these rates may be tenfold off or more)", "r²SCAN+rVV10": "6.7e-4, 8.9e-1, 3.2e3, 3.0e5", "PBEsol": "5.7e-4, 7.8e-1, 3.0e3, 2.8e5", "RPBE": "3.7e-2, 2.2e1, 3.2e4, 1.8e6", "fastest_over_slowest": "64, 28, 11, 6.3"}}, "routes_in_r²SCAN+rVV10": {"barrier for hopping, in the easiest direction": "Routes of this height span the whole plane. On the corrected potential one of them has 2 moves, of 2.4 and 3.1 Å, and advances by (-5.4, 0.0) Å.", "barrier for exchange with a surface atom": "On the corrected potential the Au atom that is pushed out ends 3.4 Å from where the adatom was."}, "sites_and_saddles_in_r²SCAN+rVV10": {"lowest site": {"place": "0.3 Å from a long bridge (the lattice's own site)", "nearest_neighbours_A": "2 Mo at 2.37, 1 Mo at 2.69", "height_over_the_clean_slab's_outermost_atom_A": 1.41, "most_displaced_atom_of_the_slab": "Au, by 0.29 Å", "adatom's_Bader_charge_e": 0.01, "adatom's_Hirshfeld_moment_muB": 0.0, "change_in_the_work_function_eV": -0.36, "atoms_around_the_adatom_A": "W 0.00 0.00 0.00; Mo 0.67 1.42 -1.78; Mo -1.12 -1.11 -1.78; Mo 1.67 -1.18 -1.74; Au -2.05 1.45 -1.13; Mo -0.24 0.17 -3.92; Au 3.45 1.51 -1.46; Au -0.27 -3.75 -1.46"}, "saddle of the hop": {"energy_over_the_lowest_site_eV": 1.493, "nearest_neighbours_A": "1 Mo at 2.30, 1 Mo at 2.49", "height_over_the_clean_slab's_outermost_atom_A": 1.23, "most_displaced_atom_of_the_slab": "Au, by 1.26 Å, with its neighbours 1 Mo at 2.61, 1 Mo at 2.64, 1 Mo at 2.80, 1 Mo at 2.87 Å", "adatom's_Bader_charge_e": 0.13, "adatom's_Hirshfeld_moment_muB": 0.0, "change_in_the_work_function_eV": -0.3, "adatom's_rough_share_of_the_motion_along_the_path": 0.76, "atoms_around_the_adatom_A": "W 0.00 0.00 0.00; Mo 0.34 -1.60 -1.62; Mo 1.68 1.05 -1.51; Au -0.95 2.09 -1.24; Mo -2.35 -1.45 -1.59; Mo 3.11 -1.36 -1.54; Au 1.59 -3.39 -0.19; Mo -3.41 0.94 -1.60; Mo 1.23 -0.16 -3.76; Mo -1.45 -0.16 -3.69"}, "saddle of the exchange": {"energy_over_the_lowest_site_eV": 0.92, "nearest_neighbours_A": "1 Mo at 2.40, 2 Mo at 2.48, 1 Au at 2.59", "height_over_the_clean_slab's_outermost_atom_A": 1.05, "most_displaced_atom_of_the_slab": "Au, by 1.47 Å, with its neighbours 1 W at 2.59, 1 Mo at 2.68, 1 Mo at 2.69, 1 Mo at 2.71 Å", "adatom's_Bader_charge_e": 0.01, "adatom's_Hirshfeld_moment_muB": 0.0, "change_in_the_work_function_eV": -0.12, "adatom's_rough_share_of_the_motion_along_the_path": 0.37, "atoms_around_the_adatom_A": "W 0.00 0.00 0.00; Mo -1.09 -1.54 -1.48; Mo -1.62 1.29 -1.37; Mo 1.76 -1.10 -1.37; Au 1.50 2.11 0.03; Mo 0.01 0.02 -3.53; Mo 0.04 3.83 -1.43; Mo 3.60 1.31 -1.43"}, "end of the exchange": {"energy_over_the_lowest_site_eV": -2.085, "nearest_neighbours_A": "2 Mo at 2.61, 1 Au at 2.64, 2 Mo at 2.66, 1 Mo at 2.71, 1 Mo at 2.73, 1 Mo at 3.08, 1 Mo at 3.09", "height_over_the_clean_slab's_outermost_atom_A": -0.3, "most_displaced_atom_of_the_slab": "Au, by 2.38 Å, with its neighbours 1 W at 2.64, 1 Mo at 2.70, 1 Mo at 2.95, 1 Mo at 2.99 Å", "place": "in the place of the atom that it pushed out", "adatom's_Bader_charge_e": 0.01, "adatom's_Hirshfeld_moment_muB": 0.0, "change_in_the_work_function_eV": -0.14, "atoms_around_the_adatom_A": "W 0.00 0.00 0.00; Mo 0.86 -2.47 -0.07; Mo -2.61 -0.01 -0.07; Au 0.94 1.39 2.04; Mo 2.65 0.08 -0.03; Mo -0.82 2.53 -0.04; Mo -0.89 -1.26 -2.23; Mo 0.94 1.34 -2.19; Mo 1.82 -1.21 -2.18; Mo -1.75 1.31 -2.18; Mo -1.81 -2.56 -0.07; Mo 1.94 2.73 -0.09"}, "other site 1": {"energy_over_the_lowest_site_eV": 0.202, "place": "0.2 Å from a long bridge (the lattice's own site)", "nearest_neighbours_A": "1 Mo at 2.40, 2 Mo at 2.54, 1 Au at 2.56", "height_over_the_clean_slab's_outermost_atom_A": 1.32, "most_displaced_atom_of_the_slab": "Au, by 0.57 Å", "adatom's_Bader_charge_e": 0.05, "adatom's_Hirshfeld_moment_muB": 0.0, "change_in_the_work_function_eV": -0.37, "atoms_around_the_adatom_A": "W 0.00 0.00 0.00; Mo -0.95 -1.34 -1.75; Mo -1.40 1.40 -1.58; Mo 1.79 -0.86 -1.58; Au 1.34 1.90 -1.08; Mo 0.13 0.18 -3.84; Mo 0.15 -3.77 -1.69; Mo -3.61 -1.12 -1.69"}, "rearranged structure": {"energy_over_the_lowest_site_eV": -2.103, "nearest_neighbours_A": "1 Mo at 2.59, 1 Mo at 2.62, 1 Mo at 2.63, 1 Mo at 2.65, 1 Mo at 2.70, 1 Au at 2.79, 1 Mo at 3.00", "height_over_the_clean_slab's_outermost_atom_A": -0.36, "most_displaced_atom_of_the_slab": "Mo, by 2.79 Å, with its neighbours 1 Mo at 2.54, 1 Mo at 2.65, 2 Mo at 2.68, 1 Au at 2.69, 1 Mo at 2.72, 1 Au at 2.82, 1 Mo at 3.00 Å", "adatom's_Bader_charge_e": -0.02, "adatom's_Hirshfeld_moment_muB": 0.0, "change_in_the_work_function_eV": -0.14, "atoms_around_the_adatom_A": "W 0.00 0.00 0.00; Mo -0.75 2.47 0.00; Mo -2.62 -0.05 0.10; Mo -0.85 -1.31 -2.12; Mo 1.02 1.22 -2.12; Mo 0.93 -2.53 -0.03; Au 2.78 -0.07 0.23; Mo -1.71 1.24 -2.13; Mo 1.86 -1.34 -2.15; Mo -1.78 -2.60 -0.01; Mo 1.88 2.62 -0.02"}}, "clean_surface": {"work_function_eV": {"r²SCAN+rVV10": 4.82, "PBEsol": 4.83, "RPBE": 4.59}, "top_layer's_d_band_centre_from_the_Fermi_level_eV": {"r²SCAN+rVV10": {"Au": -4.2, "Mo": -0.22}}}, "free_atom": {"moment_muB": {"r²SCAN+rVV10": 6.0, "PBEsol": 6.0, "RPBE": 6.0}, "note": "Each is that method's lowest state, while the real atom has 4 unpaired electrons (by ASE's table)."}, "notes_on_the_results": {"doubts": ["The search met a structure in which the atom has gone beneath the surface, or displaced or reacted with its atoms, and which is 2.10 eV lower in r²SCAN+rVV10. So any barriers are those of a metastable adatom, and the barrier to that structure, which wasn't calculated, may be lower."]}, "run_times": ["r²SCAN+rVV10 relaxation of a bulk metal in the DFT code (1 atoms): 9 s on 8 vCPUs (AMD EPYC).", "r²SCAN+rVV10 relaxation of a clean slab (64 atoms): 414 s on 16 vCPUs (AMD EPYC).", "search for sites and paths on the learned potential PET-MAD-S v1.6.0 (65 atoms): 449 s on 8 vCPUs (Intel Xeon).", "r²SCAN+rVV10 single points that steer the search in the DFT code, 8 runs (65 atoms): 13 to 18 s each on one H100.", "search for sites and paths on the learned potential PET-OMAD-S v1.0.0, corrected to the DFT points so far, 3 runs (65 atoms): 268 to 527 s each on 8 vCPUs (AMD EPYC, Intel Xeon).", "r²SCAN+rVV10 points that settle a minimum, and its search for lower states, in the DFT code, 4 runs (65 atoms): 41 to 87 s each on one H100.", "r²SCAN+rVV10 points that settle a saddle, and its search for lower states, in the DFT code, 2 runs (65 atoms): 48 to 50 s each on one H100.", "r²SCAN+rVV10 single point of a clean slab, with the search for lower states, in the DFT code (64 atoms): 971 s on 16 vCPUs (Intel Xeon).", "r²SCAN+rVV10 states of a free atom in the DFT code (1 atoms): 31 s on 8 vCPUs (AMD EPYC).", "r²SCAN+rVV10 single points for the adatom's vibrations in the DFT code, 2 runs (65 atoms): 23 to 24 s each on one H100.", "PBEsol relaxation of a bulk metal in the DFT code (1 atoms): 7 s on 8 vCPUs (AMD EPYC).", "PBEsol relaxation of a clean slab, 2 runs (64 atoms): 23 to 545 s each on 16 vCPUs (AMD EPYC, Intel Xeon).", "PBEsol single point of a clean slab, with the search for lower states, in the DFT code (64 atoms): 478 s on 16 vCPUs (Intel Xeon).", "PBEsol states of a free atom in the DFT code (1 atoms): 13 s on 8 vCPUs (AMD EPYC).", "PBEsol points that settle a minimum, and its search for lower states, in the DFT code, 2 runs (65 atoms): 57 to 66 s each on one H100.", "PBEsol points that settle a saddle, and its search for lower states, in the DFT code, 2 runs (65 atoms): 31 to 32 s each on one H100.", "RPBE relaxation of a bulk metal in the DFT code (1 atoms): 7 s on 8 vCPUs (AMD EPYC).", "RPBE relaxation of a clean slab, 2 runs (64 atoms): 71 to 388 s each on 16 vCPUs (Intel Xeon).", "RPBE single point of a clean slab, with the search for lower states, in the DFT code (64 atoms): 458 s on 16 vCPUs (Intel Xeon).", "RPBE states of a free atom in the DFT code (1 atoms): 13 s on 8 vCPUs (AMD EPYC).", "RPBE points that settle a minimum, and its search for lower states, in the DFT code, 2 runs (65 atoms): 29 to 35 s each on one H100.", "RPBE points that settle a saddle, and its search for lower states, in the DFT code, 2 runs (65 atoms): 34 to 123 s each on one H100."]}